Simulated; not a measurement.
{"film": "organosilicate glass (SiCOH) with one methyl group to three Si", "guest": "Pd", "charge": "0", "method": "Plane-wave PAW DFT in our DFT code, at Γ, in fixed periodic cells with one added atom of the guest. Many starts were proposed by a learned potential, and r²SCAN found every structure here, with a cutoff of 330 eV, coarse grids and a held total spin. Energies are single points at those structures, with a free spin and the program's search for lower electronic states, in r²SCAN, r²SCAN+rVV10 and PBEsol at 570 eV, and in HSE06 and DD-PBE0 at 510 eV. (The cutoffs are smooth, and the program's warnings quote their upper ends, 10% higher.) Another method may prefer another site, spin or path than r²SCAN's. DD-PBE0 is PBE0 with 1/ε∞ of exact exchange, here 0.48. A full shell with a wide gap was tested for a magnetic state only in r²SCAN. There is no spin–orbit coupling, and no thermal or zero-point term. A cell's highest filled and lowest empty Kohn–Sham levels are given where they lie at the guest, shifted for its images, which can put them outside the gap.", "cells": "The film is modelled by 5 periodic cells, with no surface, which were chosen from 12 for a low energy and a wide gap. Each was built from chosen groups, with no dangling bond, by Wooten, Winer and Weaire's bond switching on our own rough springs, at a chosen 1.72 g/cm³, so its chemistry is assumed, and a deposited film has more defects. The learned potential PET-MAD-S 1.6 then relaxed each, with or without a brief anneal, and kept whichever of 60 or more local disturbances lowered it, and r²SCAN+rVV10 relaxed it to zero stress. This record uses 3 of them.", "check_against_measurements": "This film and charge haven't been checked. In the method's main check, which it missed, singly charged ions' barriers in SiO₂ and As₂Se₃ were about a quarter too low. Six looser comparisons were from 56% too low to 31% too high, and four disputed or doubtful measurements were missed by factors of 2 to 9.", "known_errors": "Cells' barriers scatter by a median 21% of their mean. A missed chain leaves a barrier too high, and a missed site too low. Searched twice as hard from another seed, 11 barriers under 2.8 eV moved by a mean of 7% (37% at worst). Higher ones are usually too high: 11 moved by a mean of 12% (39% at worst), mostly downwards. The RPA, at r²SCAN's structures, differed from 113 full shells' barriers by a mean of 4%, and VASP's r²SCAN from 14 barriers by 1%. In cells four times as large, 9 barriers at charge +1 moved by a mean of 1.4%, and 3 other saddles weren't found again. Real films have rarer and deeper traps, and other defects, than a few small cells do.", "film_alone": {"atoms_in_a_cell": {"Si": 30, "C": 10, "O": 55, "H": 30}, "density_g_per_cm3": 1.79, "r²SCAN_permittivity_at_Γ_as_a_median_of_three_cells": {"static": 3.27, "optical": 2.07}, "gap_at_Γ_eV": {"r²SCAN": 6.36, "r²SCAN+rVV10": 6.22, "PBEsol": 5.68, "HSE06": 7.25, "DD-PBE0": 10.12}}, "definitions": "A cell's barrier is the highest top on the lowest chain of hops found that takes the guest from its lowest site to a site at least 10 Å away, and counts from the lowest site. The search, in r²SCAN, pulled the guest from the low sites in many directions, ran elastic bands between some of them, converged the saddles that mattered, and relaxed to both sides of each. The other methods were run only at the first site and r²SCAN's one or two highest tops, so they can miss their own highest. It's that atom's own barrier, with no field and no other defect. The charge is the whole cell's, and the barrier has no correction for its images. The film's strain energy is that of its atoms as they stand, with the guest taken away, over the untouched film. Its lasting change compares the last site with the first, each emptied and relaxed. Two of the film's atoms count as bonded up to 0.33 Å over their covalent radii's sum, unless both are Si, Ge, B or P and they share two or more N, O or C neighbours. A bond is listed as broken or made only if their distance also changes by over 0.5 Å, and a metal's contacts with metals, Si or Ge aren't listed.", "this_charge's_mean_energy_over_the_stablest_at_mid-gap_eV": {"r²SCAN": 0.0, "HSE06": 0.0}, "mean_barrier_eV": {"r²SCAN": 0.76, "r²SCAN+rVV10": 0.77, "PBEsol": 0.87, "HSE06": 0.62, "DD-PBE0": 0.34}, "methods_spread_percent_of_r²SCAN's": 70, "methods_agree_on_the_cells'_order": true, "rates": {"about": "log₁₀ of the rate a second of such a move, from each method's mean barrier, with an assumed prefactor of 10¹³ a second, no field, and the film and the charge unchanged. An error of 0.2 eV is 1.5 powers of ten at 400 °C.", "100 °C": {"r²SCAN": 2.7, "r²SCAN+rVV10": 2.6, "PBEsol": 1.2, "HSE06": 4.6, "DD-PBE0": 8.4, "r²SCAN's_slowest_and_fastest_cells": [-0.2, 5.0]}, "400 °C": {"r²SCAN": 7.3, "r²SCAN+rVV10": 7.2, "PBEsol": 6.5, "HSE06": 8.4, "DD-PBE0": 10.5, "r²SCAN's_slowest_and_fastest_cells": [5.7, 8.6]}}, "by_cell": {"cell 1": {"search": "195 pulls and 5 bands met 114 sites and 45 converged saddles, in 8,017 force calls, of which the last 3,659 gained little or nothing.", "barrier_eV": {"r²SCAN": 0.71, "r²SCAN+rVV10": 0.75, "PBEsol": 0.87, "HSE06": 0.5, "DD-PBE0": 0.23}, "r²SCAN": {"lowest_site": {"film's_bonds_changed": {"broken": {"Si–C": 1}}, "neighbours_Å": "H 1.96, C 2.00, Si 2.24, O 2.56", "guest's_Bader_charge_e": -0.35, "cell's_moment_μB": 0, "highest_filled_level": {"over_the_film's_valence_edge_eV": 2.16, "share_on_the_guest": 0.7}, "lowest_empty_level": {"over_the_film's_valence_edge_eV": 5.87, "share_on_the_guest": 0.3}, "film's_strain_energy_eV": 3.87, "atoms_within_3.6_Å_of_the_guest_xyz": "H -0.85 -1.63 0.68; C 0.97 1.72 -0.35; Si 0.14 0.57 2.16; H 1.39 1.52 -1.34; C -0.88 -2.32 -0.20; O -1.01 -0.35 -2.33; H 0.24 2.52 -0.40; H 1.77 2.00 0.34; H 0.11 -2.75 -0.37; Si -1.68 -1.75 -1.77; O -1.23 -0.03 2.86; O 1.34 -0.13 3.01; O 0.19 2.17 2.52; H -1.52 -3.12 0.18; Si -1.75 0.97 -2.96; O -2.63 1.62 -1.79"}, "highest_top": {"distance_from_the_lowest_site_Å": 6.7, "film's_bonds_changed_since_then": {"made": {"Si–C": 1}}, "neighbours_Å": "H 1.94, O 2.30, H 2.30", "guest's_Bader_charge_e": 0.04, "cell's_moment_μB": 0, "highest_filled_level": {"over_the_film's_valence_edge_eV": 3.78, "share_on_the_guest": 0.85}, "film's_strain_energy_eV": 0.07, "atoms_within_3.6_Å_of_the_guest_xyz": "H -1.55 0.93 0.71; O 1.89 0.85 -0.99; H -0.29 -0.88 2.10; H 0.56 -2.14 1.16; H -1.21 -1.98 1.02; C -0.36 -1.91 1.70; H -1.05 -1.84 -1.51; H -2.55 0.35 -0.68; C -2.56 0.98 0.22; Si 1.69 2.48 -1.23; H -2.70 2.01 -0.10; O 0.78 3.28 -0.14; Si 3.18 -0.02 -1.58"}, "hops": [{"top_eV": 0.66, "neighbours_at_the_top_Å": "H 1.86, H 1.86", "next_site_eV": 0.42, "neighbours_there_Å": "H 1.87, H 2.00, H 2.04, H 2.24", "guest_moves_Å": 3.7, "film's_largest_move_Å": 2.4, "lesser_sites_passed": 3}, {"top_eV": 0.66, "neighbours_at_the_top_Å": "H 1.87, H 2.06, H 2.24, H 2.25", "next_site_eV": 0.45, "neighbours_there_Å": "H 1.76, H 2.12, Si 2.66", "guest_moves_Å": 2.2, "film's_largest_move_Å": 0.4}, {"top_eV": 0.67, "neighbours_at_the_top_Å": "H 2.03, H 2.04, H 2.08, O 2.54, Si 2.77", "next_site_eV": 0.52, "neighbours_there_Å": "H 1.91, H 2.04, O 2.24", "guest_moves_Å": 1.7, "film's_largest_move_Å": 0.5}, {"top_eV": 0.71, "neighbours_at_the_top_Å": "H 1.94, O 2.30, H 2.30", "next_site_eV": 0.45, "neighbours_there_Å": "H 1.91, H 2.01, O 2.20", "guest_moves_Å": 1.7, "film's_largest_move_Å": 0.5}, {"top_eV": 0.68, "neighbours_at_the_top_Å": "H 1.74, H 2.23, O 2.54, O 2.55", "next_site_eV": 0.5, "neighbours_there_Å": "H 1.83, H 1.95, O 2.23", "guest_moves_Å": 1.7, "film's_largest_move_Å": 1.0}, {"top_eV": 0.69, "neighbours_at_the_top_Å": "H 1.72, O 2.54, O 2.58", "next_site_eV": 0.45, "neighbours_there_Å": "H 1.72, O 2.23, Si 2.61", "guest_moves_Å": 1.7, "film's_largest_move_Å": 1.3}], "film's_bonds_changed_at_the_end": {"made": {"Si–C": 1}}, "lasting_change_in_the_film_eV": 0.0}}, "cell 2": {"search": "241 pulls and 16 bands met 146 sites and 43 converged saddles, in 10,770 force calls, of which the last 4,016 gained little or nothing.", "barrier_eV": {"r²SCAN": 0.59, "r²SCAN+rVV10": 0.56, "PBEsol": 0.78, "HSE06": 0.46, "DD-PBE0": 0.14}, "r²SCAN": {"lowest_site": {"film's_bonds_changed": {"broken": {"Si–C": 1}}, "neighbours_Å": "H 2.04, C 2.04, H 2.21, Si 2.22", "guest's_Bader_charge_e": -0.4, "cell's_moment_μB": 0, "highest_filled_level": {"over_the_film's_valence_edge_eV": 2.14, "share_on_the_guest": 0.69}, "lowest_empty_level": {"over_the_film's_valence_edge_eV": 5.8, "share_on_the_guest": 0.27}, "film's_strain_energy_eV": 3.82, "atoms_within_3.6_Å_of_the_guest_xyz": "H -0.47 1.22 -1.56; C 0.77 -1.70 0.82; H 1.64 1.14 0.95; Si -1.07 -1.53 -1.20; H 1.82 -1.44 0.97; H 0.28 -1.83 1.79; H 0.84 0.47 2.41; H 0.73 -2.63 0.27; H -1.79 2.02 -0.58; C -1.10 2.14 -1.42; C 1.65 1.11 2.05; O -0.03 -2.36 -2.15; O -2.19 -0.84 -2.18; H -0.43 2.98 -1.23; O -1.97 -2.58 -0.33; H 2.59 0.63 2.32"}, "highest_top": {"distance_from_the_lowest_site_Å": 1.5, "film's_bonds_changed_since_then": {"made": {"Si–C": 1}}, "neighbours_Å": "H 1.94, H 1.98, H 2.04, H 2.20, H 2.21", "guest's_Bader_charge_e": 0.05, "cell's_moment_μB": 0, "highest_filled_level": {"over_the_film's_valence_edge_eV": 3.28, "share_on_the_guest": 0.79}, "film's_strain_energy_eV": 0.24, "atoms_within_3.6_Å_of_the_guest_xyz": "H -0.48 1.25 -1.40; H 0.62 -1.86 -0.27; H -1.90 0.28 -0.68; H 1.69 -0.66 1.24; H -0.75 -1.84 0.97; C -1.60 1.11 -1.35; C -0.18 -2.45 0.24; C 1.72 -0.51 2.33; H -2.01 2.02 -0.93; O -0.29 1.52 2.79; H 1.04 -1.24 2.78; Si 1.31 1.22 2.79; H 0.35 -3.22 0.81; O -1.03 3.14 0.86; O 2.12 2.20 1.77; Si -1.26 -3.21 -1.02"}, "hops": [{"top_eV": 0.59, "neighbours_at_the_top_Å": "H 1.94, H 1.98, H 2.04, H 2.20, H 2.21", "next_site_eV": 0.21, "neighbours_there_Å": "H 1.91, H 1.93, H 1.97, H 2.00", "guest_moves_Å": 3.0, "film's_largest_move_Å": 2.4, "lesser_sites_passed": 3}, {"top_eV": 0.43, "neighbours_at_the_top_Å": "H 1.95, H 1.97, H 1.99", "next_site_eV": 0.26, "neighbours_there_Å": "H 1.90, H 1.98, O 2.28", "guest_moves_Å": 1.0, "film's_largest_move_Å": 2.5}, {"top_eV": 0.58, "neighbours_at_the_top_Å": "H 1.90, H 2.02, O 2.54", "next_site_eV": 0.09, "neighbours_there_Å": "H 1.74, O 2.19, Si 2.61", "guest_moves_Å": 2.1, "film's_largest_move_Å": 1.1}, {"top_eV": 0.49, "neighbours_at_the_top_Å": "H 1.86, H 1.88, H 2.04, H 2.12, H 2.19", "next_site_eV": 0.32, "neighbours_there_Å": "H 1.78, H 1.84, H 1.98, H 2.29", "guest_moves_Å": 3.3, "film's_largest_move_Å": 2.1, "lesser_sites_passed": 2}, {"top_eV": 0.53, "neighbours_at_the_top_Å": "H 1.84, H 1.91, H 2.00, H 2.22", "next_site_eV": 0.32, "neighbours_there_Å": "H 1.77, H 1.90, H 1.94, H 2.18", "guest_moves_Å": 2.0, "film's_largest_move_Å": 2.2, "lesser_sites_passed": 2}, {"top_eV": 0.55, "neighbours_at_the_top_Å": "H 1.91, H 1.94, H 2.07, H 2.10", "next_site_eV": 0.37, "neighbours_there_Å": "H 1.92, H 1.94, H 2.09, H 2.11", "guest_moves_Å": 2.3, "film's_largest_move_Å": 1.8}], "film's_bonds_changed_at_the_end": {"made": {"Si–C": 1}}, "lasting_change_in_the_film_eV": 0.0}}, "cell 3": {"search": "359 pulls and 16 bands met 156 sites and 49 converged saddles, in 13,576 force calls, of which the last 3,702 gained little or nothing.", "barrier_eV": {"r²SCAN": 0.97, "r²SCAN+rVV10": 0.99, "PBEsol": 0.97, "HSE06": 0.91, "DD-PBE0": 0.64}, "r²SCAN": {"lowest_site": {"film's_bonds_changed": {"broken": {"Si–C": 1}}, "neighbours_Å": "C 2.01, Si 2.22, O 2.27", "guest's_Bader_charge_e": -0.35, "cell's_moment_μB": 0, "highest_filled_level": {"over_the_film's_valence_edge_eV": 2.47, "share_on_the_guest": 0.73}, "lowest_empty_level": {"over_the_film's_valence_edge_eV": 5.98, "share_on_the_guest": 0.36}, "film's_strain_energy_eV": 3.64, "atoms_within_3.6_Å_of_the_guest_xyz": "C -1.78 0.89 -0.28; Si -0.98 -0.61 1.90; O 2.03 -1.02 -0.15; H -1.88 0.81 -1.37; H -1.68 1.94 0.02; H -2.69 0.47 0.17; Si 1.61 -2.60 -0.17; O 0.52 -2.81 -1.34; O -2.15 -1.75 1.67; O 0.08 -1.38 2.93; O -1.56 0.62 2.79; H 1.23 2.22 2.09; Si 3.38 -0.13 0.24; O 3.08 1.38 -0.29; H -0.42 2.83 2.00; O 1.03 -3.11 1.22; H 0.79 3.40 0.86"}, "highest_top": {"distance_from_the_lowest_site_Å": 2.3, "film's_bonds_changed_since_then": {"made": {"Si–C": 1}}, "neighbours_Å": "H 1.87, H 2.04, O 2.50, Si 2.57", "guest's_Bader_charge_e": 0.06, "cell's_moment_μB": 0, "highest_filled_level": {"over_the_film's_valence_edge_eV": 3.53, "share_on_the_guest": 0.82}, "film's_strain_energy_eV": 0.33, "atoms_within_3.6_Å_of_the_guest_xyz": "H -0.64 1.48 0.95; H -1.03 0.01 -1.76; H -0.12 2.25 -0.64; O 2.29 -0.98 -0.07; C -0.72 2.38 0.26; C -1.89 -0.66 -1.56; Si -2.22 -1.30 0.17; O -1.15 -2.09 1.17; H -1.77 2.48 -0.03; Si 2.32 -0.99 -1.71; O 1.03 -1.85 -2.22; O 2.13 0.55 -2.21; O -2.94 -0.14 1.05; H -1.83 -1.47 -2.29; H -2.79 -0.07 -1.79"}, "hops": [{"top_eV": 0.97, "neighbours_at_the_top_Å": "H 1.87, H 2.04, O 2.50, Si 2.57", "next_site_eV": 0.8, "neighbours_there_Å": "H 1.79, H 2.02, O 2.25", "guest_moves_Å": 3.1, "film's_largest_move_Å": 2.2, "lesser_sites_passed": 3}, {"top_eV": 0.91, "neighbours_at_the_top_Å": "H 1.76, Si 2.71", "next_site_eV": 0.49, "neighbours_there_Å": "C 2.01, Si 2.22, O 2.46", "guest_moves_Å": 2.3, "film's_largest_move_Å": 3.1, "lesser_sites_passed": 4}, {"top_eV": 0.86, "neighbours_at_the_top_Å": "H 1.68, O 2.25", "next_site_eV": 0.71, "neighbours_there_Å": "H 1.87, H 1.87, O 2.15", "guest_moves_Å": 3.4, "film's_largest_move_Å": 2.5, "lesser_sites_passed": 2}, {"top_eV": 0.9, "neighbours_at_the_top_Å": "H 1.88, H 1.92, H 2.02, O 2.40", "next_site_eV": 0.7, "neighbours_there_Å": "H 1.77, H 1.96, H 1.97, Si 2.62", "guest_moves_Å": 1.8, "film's_largest_move_Å": 1.9, "lesser_sites_passed": 1}, {"top_eV": 0.97, "neighbours_at_the_top_Å": "H 1.94, H 1.97, H 1.98, H 2.09", "next_site_eV": 0.71, "neighbours_there_Å": "H 1.77, H 1.96, H 2.11", "guest_moves_Å": 2.1, "film's_largest_move_Å": 0.9}, {"top_eV": 0.87, "neighbours_at_the_top_Å": "H 1.94, H 1.94, H 1.99, H 2.12", "next_site_eV": 0.79, "neighbours_there_Å": "H 1.88, H 1.90, H 2.08, H 2.18", "guest_moves_Å": 1.6, "film's_largest_move_Å": 1.1}], "film's_bonds_changed_at_the_end": {"made": {"Si–C": 1}}, "lasting_change_in_the_film_eV": 0.0}}}, "run_times": ["further relaxations at one charge, in r²SCAN at the searches' cutoff, in our DFT code, 3 runs (126 atoms): 82 to 106 s each on one H100.", "a stretch of the search for hops, in r²SCAN at the searches' cutoff, in our DFT code, 3 runs (126 atoms): 962 to 1,656 s each on one H100.", "single points in r²SCAN, with the search for lower states, in our DFT code, 9 runs (125 to 126 atoms): 278 to 659 s each on 8 vCPUs (AMD EPYC 9755).", "single points in r²SCAN, then r²SCAN+rVV10, then PBEsol, with the search for lower states, in our DFT code, 9 runs (126 atoms): 196 to 262 s each on 8 vCPUs (AMD EPYC 9755).", "single points in HSE06, then DD-PBE0, with the search for lower states, in our DFT code, 9 runs (126 atoms): 774 to 1,454 s each on 16 vCPUs (AMD EPYC 9755, Intel Xeon 6975P-C, Intel Xeon Platinum 8488C).", "relaxations of the film with the guest taken out, in r²SCAN at the searches' cutoff, in our DFT code, 3 runs (125 atoms): 193 to 323 s each on 4 vCPUs (AMD EPYC 9755)."]}